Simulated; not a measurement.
{"formula": "Fe4Rh2Ir3", "space_group": "C2/m", "property": "Bader charges", "method": {"name": "r²SCAN, with Bader's analysis of the density", "program": "our DFT code", "known_error": "In our tests on over 100 crystals, our DFT code's and VASP's mean charges of an element differed by 0.01 e in the median, and by about 0.3 e at most, in perchlorates, where our DFT code's match a calculation with all the electrons."}, "notes": ["Sites are numbered by element in the order of the structure's list, and are given only where an element's atoms differ by 0.05 e or more.", "A Bader charge is not an oxidation state: in a salt it's usually smaller, and in an alloy it also counts how the atoms share the space.", "Our own script averages the atoms' charges, and gives any maximum of the density on a bond between two like atoms of a non-metal or metalloid to those atoms.", "Electrons between the atoms, as in an electride, count as an atom's unless the density has a maximum there.", "The values leave out spin–orbit coupling.", "The remaining notes are on the crystal's structure and ground state.", "r²SCAN puts the magnetic metals Cr, Fe and Co too low in energy beside many of their compounds, so one that has been made can seem unstable, most of all where that element is among its competing phases.", "r²SCAN can give a metal moments that are too large, or that the real one lacks, and can choose the wrong order."], "structure": {"cell": {"a": 8.142, "b": 3.836, "c": 7.901, "beta": 103.97}, "sites": [["Fe", "4i", 0.0063, 0, 0.3346], ["Fe", "4i", 0.3368, 0, 0.1099], ["Rh", "4i", 0.3286, 0, 0.779], ["Ir", "2a", 0, 0, 0], ["Ir", "4i", 0.3359, 0, 0.4397]], "relaxed_in": "r²SCAN", "starting_structure": "a calculated one from the Alexandria database"}, "values": {"mean_charges_e": {"Fe": 0.7, "Rh": -0.37, "Ir": -0.68}, "charges_of_unlike_sites_e": {"Ir1": -0.88, "Ir2": -0.58}, "mean_basin_volumes_Å3": {"Fe": 9.8, "Rh": 14.8, "Ir": 16.9}}, "ground_state": {"method": "r²SCAN", "program": "our DFT code", "energy_above_hull_meV_per_atom": 76, "magnetic_order": "antiferromagnetic"}, "run_times": {"this_property": ["Our DFT code, r²SCAN single point with Bader charges (18 atoms, 432 k-points, spin-polarised): 64 s on 16 vCPUs (AMD EPYC)."]}}